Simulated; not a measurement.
{"fragment": "CoCl", "formula": "CoCl", "covered_by": "Cl*, 10 in the cell, or 8.5 a nm²", "face": "CoSi(100)", "about": "Part of a network of reactions for the thermal atomic layer deposition of CoSi on itself. The slab was cut from the crystal at rev-vdW-DF2's lattice (a = 4.419 Å), and is 7.5 Å thick, with its lowest 50% of atoms held and Co and Si outermost. In rev-vdW-DF2 it had the lowest surface energy, by only 1 to 3%, of 29 endings of 6 low-index faces that aren't polar, each in its smallest cell, at chemical potentials midway between those of the film's equilibria with its two neighbouring solids. In rev-vdW-DF2's tests of this slab with Cl, CO and an adatom, a finer k-mesh than the energies' moved an energy of adsorption by up to 0.008 eV (0.5%), a wider cell (where the site was the same) by 0.005 eV (0.3%), and more held layers by 0.01 eV (0.7%), where the percentages are of those energies' mean size. The clean slab has no moment in rev-vdW-DF2, but r²SCAN+rVV10 has a magnetic state that is 20 meV an atom lower, which isn't used.", "method": "Plane-wave PAW DFT in our DFT code. rev-vdW-DF2 made the structures and vibrations, from starts that learned potentials proposed, and r²SCAN+rVV10, optB88-vdW and RPBE are single points on those structures. optB88-vdW is close kin to rev-vdW-DF2, so their agreement shows little. RPBE has no dispersion, so it binds large fragments too weakly, to the slab and to each other. A star marks what is adsorbed. Energies are electronic, with no zero-point energy unless they say so. PET-MAD ran with D3 dispersion. The slab is Co48Si48, with its lowest 48 atoms held, in a cell of 1.17 nm² by 25 Å, with a dipole correction. Its k-mesh is 2×2 shifted for structures and 3×3 for energies, which are extrapolated from a Gaussian smearing of 0.2 eV. Each energy had a search for lower electronic states. rev-vdW-DF2's also tested for a magnet, and the other methods have spin only where it found one. In a bond or a structure the slab's atoms are marked (s) and the layer's (l), and z is from the slab's highest atom under the layer alone. Atoms count as bonded within 1.22 times the sum of their covalent radii plus 0.1 Å, and hollows of different stacking aren't told apart. Wavenumbers are with the slab held still, so by the reduced mass the stretch of a bond to one of its atoms is too low, by up to about half where that atom is much the lighter. The layer is held still too, so the stretch of a heavy atom's bond to one of its light atoms can be several times too low. The layer's copies are spectators, and whatever the equation names is added to them. Every structure has that same count, which stay whole on the slab but are arranged anew, and its energy is taken against the layer alone, as its own search arranged it, which needn't be the lowest way. What is added can squeeze the spectators into the rest of a small cell, which can cost more than on a wide face at this coverage. Only a metal atom that is added, bare or in a complex, may bond to spectators, and not if one of its ligands is their like. Any other bond to one counts as another species, and so as another step. Whether such a layer would form, or last at a process's temperature, isn't tested here.", "the_layer_alone_in_rev-vdW-DF2": {"copies_by_their_bonds": {"Cl to 1 Co and 1 Si": 8, "Cl to 1 Si": 2}, "it_rebuilds_the_face": "It moves atoms of the slab by up to about 1.1 Å."}, "known_errors": ["Against 9 binding energies of H, O and small molecules on Ru, Rh and Ir, derived from measurements, the mean absolute error was 0.33 eV (29% of the mean size) in rev-vdW-DF2, 0.49 (43%) in r²SCAN+rVV10, 0.33 (29%) in optB88-vdW and 0.29 (25%) in RPBE. In rev-vdW-DF2, all of them were too strong. RPBE's error is mostly that of NH₃ and two alkanes, which it binds too weakly or not at all. In rev-vdW-DF2, 7 differences between them of over 0.2 eV (0.61 on average) were 25% off, and 100% had the right sign. So rev-vdW-DF2 missed our pass mark (0.2 eV and 25%, with differences under 50% off and 85% right in sign). Trends between faces are barely tested. No measured case had a halogen, a precursor or a large ligand, or was on Mo or a compound.", "In all 26 whole reactions that were checked against tabulated enthalpies (of metal halides, carbonyls and RuO₄), all four methods put the way from the gaseous precursor to the film too far uphill, by a mean 1.6 to 1.9 eV a molecule (47% to 57% of the mean size). Their spread doesn't show this error, and how it's shared among the steps is unknown.", "That check is of clean faces. Among spectators only two values were checked, water's binding among O on Ru and CO's barrier to burning among O on Rh (with 0.44 of a layer, against the measured 0.5), and the mean absolute error was 0.18 eV (20% of the mean size) in rev-vdW-DF2, 0.33 (37%) in r²SCAN+rVV10, 0.18 (21%) in optB88-vdW and 0.27 (30%) in RPBE. These are too few for a pass.", "A lower arrangement may exist. A fragment that is no step's reactant has seldom had such a start.", "Of 161 random states and tops on covered faces, a search twice as long from another seed found one lower by over 0.1 eV for 29 (18%), by 1.12 eV at most, and only a higher one for 25. It found one for 1 of the 2 that had none.", "In 14 random cases with no spin in the narrower cells, VASP's r²SCAN+rVV10 gave the saddles' heights over their two ends within 0.008 eV of this program's on average (1.0% of their mean size), and 0.04 eV at worst."], "search": "The learned potential PET-MAD relaxed 124 starts, and then 96 changes to the lowest. Some were set aside, as it bonded to a spectator (120 starts); a spectator rose out of contact with the slab (2 starts); one of the slab's atoms left its site (1 start). Another learned potential relaxed the lowest again. DFT relaxed 6 of the proposed structures.", "reaction": "Co(solid) + HCl(g) → CoCl* + 0.5 H2(g)", "its_energy_eV": {"covered": {"rev-vdW-DF2": 0.86, "optB88-vdW": 0.8, "RPBE": 1.51, "range": "0.71 eV, 67% of their mean size (0.06 eV without RPBE)", "signs": "agree"}, "clean": {"rev-vdW-DF2": -0.84, "optB88-vdW": -0.91, "RPBE": -0.59}}, "rise_from_the_clean_face_eV": {"rev-vdW-DF2": 1.69, "r²SCAN+rVV10": 1.87, "optB88-vdW": 1.71, "RPBE": 2.1, "range": "0.41 eV, 22% of their mean size (0.18 eV without RPBE)", "signs": "agree"}, "in_rev-vdW-DF2": {"bonded": "Co to 2 Co and 3 Si", "bonded_on_the_clean_face": "Co to 3 Co and 2 Si; Cl to 1 Co", "bonds_to_the_slab_Å": {"Co1–Si(s)": [2.26, 2.28, 2.46], "Co1–Co(s)": [2.56, 2.57]}, "own_bonds_Å": {"Co1–Cl2": 2.12}, "bader_charge_e": -0.33, "bader_charges_e": {"Co1": 0.15, "Cl2": -0.48}, "work_function_eV": {"the_layer_alone": 5.66, "with_it": 6.03}, "moment_of_the_cell_μB": 2.05, "wavenumbers_cm-1": "77 90 125 161 190 397", "to_the_nearest_spectators_Å": ["Co1–Cl(l) 3.21", "Co1–Cl(l) 3.23", "Co1–Cl(l) 3.35"], "structure_Å": "Co1 0.00 0.00 0.40; Cl2 -0.22 -0.50 2.44; Co(s) -1.36 0.33 -1.75; Si(s) 0.80 -0.64 -1.61; Si(s) 0.24 1.99 -0.68; Si(s) -2.36 -0.59 0.01; Co(s) -0.79 -2.13 -0.79; Cl(l) 2.93 0.78 1.44; Cl(l) 2.30 -2.26 0.51; Cl(l) -0.53 3.21 1.20"}, "notes": ["The solid metal has r²SCAN+rVV10's own change with spin, which is larger than rev-vdW-DF2's. So no energy against it is given in that method where the surface takes rev-vdW-DF2's."], "doubts": ["Some of these results are doubtful; see the notes after them."], "notes_on_the_results": {"doubts": ["CoCl*, with the layer, moves an atom of the slab by about 1.23 Å, so it doesn't simply lie on the face as that was cut.", "CoCl* has a moment, but r²SCAN+rVV10 would make the whole slab a magnet. So that method ran without spin, and its energy includes rev-vdW-DF2's change with spin, of -0.11 eV.", "In rev-vdW-DF2 3 of 6 starts of CoCl* didn't stay as they were. The lowest of those moved an atom of the surface by 2.0 Å, 0.85 eV below the given state, which may be short-lived.", "CoCl* on the clean face has a moment, but r²SCAN+rVV10 would make the whole slab a magnet. So that method ran without spin, and its energy includes rev-vdW-DF2's change with spin, of -0.07 eV."]}, "run_times": ["a search for a fragment's layers with the learned potential PET-MAD (114 atoms): 3,923 s on 16 vCPUs (AMD EPYC).", "anneals by molecular dynamics, and relaxations with a learned potential, and not DFT (106 atoms): 85 s on one shared H100.", "relaxations with a learned potential, and not DFT, 2 runs (106 to 108 atoms): 1 to 2 s each on one shared H100.", "rev-vdW-DF2 relaxation of a slab in our DFT code, 11 runs (106 to 108 atoms): 100 to 1,614 s each on 16 vCPUs (AMD EPYC, Intel Xeon).", "rev-vdW-DF2 single point on a slab in our DFT code, with a search for lower electronic states, 3 runs (106 to 108 atoms): 36 to 604 s each on 16 vCPUs (AMD EPYC, Intel Xeon).", "a search for a fragment's poses with the learned potential PET-MAD (98 atoms): 263 s on 16 vCPUs (AMD EPYC).", "a search for a fragment's poses among spectators with the learned potential PET-MAD (108 atoms): 757 s on 16 vCPUs (AMD EPYC).", "a search for spectators' places around a held fragment with the learned potential PET-MAD (108 atoms): 376 s on 16 vCPUs (AMD EPYC).", "r²SCAN+rVV10 single point on a slab in our DFT code, with a search for lower electronic states, 2 runs (106 to 108 atoms): 167 to 188 s each on 16 vCPUs (AMD EPYC).", "optB88-vdW single point on a slab in our DFT code, with a search for lower electronic states (106 atoms): 56 s on 16 vCPUs (AMD EPYC).", "RPBE single point on a slab in our DFT code, with a search for lower electronic states (106 atoms): 47 s on 16 vCPUs (AMD EPYC).", "rev-vdW-DF2 single point on a slab in our DFT code, with a search for lower electronic states (108 atoms): 258 s on 32 vCPUs (AMD EPYC).", "rev-vdW-DF2 force constants of an adsorbate by finite differences in our DFT code (108 atoms): 536 s on 16 vCPUs (AMD EPYC).", "optB88-vdW single point on a slab in our DFT code, with a search for lower electronic states (108 atoms): 891 s on 32 vCPUs (AMD EPYC).", "RPBE single point on a slab in our DFT code, with a search for lower electronic states (108 atoms): 971 s on 32 vCPUs (Intel Xeon)."]}